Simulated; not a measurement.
{"formula": "Sr3Zn4Ge4", "space_group": "Immm", "property": "surface energy and work function", "of": {"face": "(1 1 4)", "termination": "Ge, with Ge at 0.21 Å and SrZn at 0.47 Å beneath it as cut"}, "method": {"name": "r²SCAN on a slab", "program": "dft", "known_error": "In our r²SCAN tests, work functions were 0.2 eV too low on average and up to 0.7 (37 faces of 16 crystals), and five elements' mean surface energies within 21% of measurement; compounds' are untested."}, "notes": ["The surface stress is rough: in our test on one face of a metal, it went from 0.8 to 1.9 N/m with the mesh and the thickness.", "The cut breaks 11.4 Sr–Ge (3.31 to 3.38 Å), 11.4 Sr–Zn (3.31 to 3.40 Å) and 6.8 Zn–Ge (2.45 to 2.67 Å) bonds per nm², besides 2.3 Zn–Zn (3.12 Å) contacts, for the two new faces together.", "The slab is bare and stoichiometric. A learned potential (PET-OMat) chose its cut and starting positions, from which r²SCAN relaxed it. A reconstruction may have been missed, and no other thickness was tried."], "structure": {"cell": {"a": 4.319, "b": 4.499, "c": 25.321}, "sites": [["Sr", "2a", 0, 0, 0], ["Sr", "4j", 0.5, 0, 0.1497], ["Zn", "4i", 0, 0, 0.2506], ["Zn", "4j", 0.5, 0, 0.4042], ["Ge", "4i", 0, 0, 0.4501], ["Ge", "4j", 0.5, 0, 0.306]], "relaxed_in": "r²SCAN", "starting_structure": "a calculated one from the Alexandria database", "slab": {"atoms": 44, "thickness_A": 11.2, "surface_cell": {"a": 6.24, "b": 14.4, "gamma": 78.5}}}, "values": {"surface_energy_J_per_m2": 0.79, "work_function_eV": 3.57, "tensile_surface_stress_averaged_over_directions_N_per_m": 0.4, "outer_atoms_move_out_from_slab_middle_A": {"Ge": -0.07}}, "ground_state": {"method": "r²SCAN", "program": "dft", "energy_above_hull_meV_per_atom": 6, "magnetic_order": "none"}, "run_times": {"this_property": ["The learned potential PET-OMat, first guess at the structure, which DFT may not use (11 atoms): 7 s on 4 vCPUs (AMD EPYC).", "The learned potential PET-OMat, screening and relaxations of candidate slabs, 3 runs (at most 112 atoms): from 40 s (1 face) to 4.9 min (14 faces) on 16 vCPUs, summing to 6.3 min.", "r²SCAN relaxation in a fixed cell, 3 runs (18 k-points, cell with vacuum): from 68 s (55 atoms, 6 steps) to 92 s (44 atoms, 6 steps) on 16 vCPUs, summing to 4.0 min.", "r²SCAN single point, 6 runs: from 47 s (11 atoms, 864 k-points) to 76 s (11 atoms, 1,209 k-points) on 16 vCPUs, summing to 6.2 min.", "Together these used 4.4 vCPU-hours.", "These runs were for 3 cuts of its faces together."]}}